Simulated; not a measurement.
{"formula": "TlLaGeSe4", "space_group": "Pbca", "property": "point defect", "of": {"defect": "Al on Ge's site"}, "method": {"name": "HSE06 supercell at one k-point, with the atoms held where r²SCAN+rVV10 left them after a search in PBEsol, and corrected for its size", "program": "VASP 6.6.1, with our DFT code for the band gap and the permittivities, and pydefect 0.10.1 for the correction", "known_error": "Only two deep acceptors' levels were checked, which were 0.06 and 0.13 eV deeper than measured; it binds localised holes less deeply than our study in r²SCAN, by up to 2 eV in the widest gaps."}, "notes": ["This Al has no valence electron left to give once the defect's charge is −1, so at +1 the further holes are on the host's atoms. Only the nearest neighbours are listed, so longer bonds may be left out.", "The remaining notes are on the crystal's structure and ground state.", "The gap in r²SCAN+rVV10 is typically 20 to 30% too narrow, by our tests.", "With spin–orbit coupling a gap in r²SCAN+rVV10 is usually too narrow, so it needn't be nearer the real one than the gap without."], "caution": "Some of these results are doubtful; see the notes after them.", "structure": {"cell": {"a": 7.132, "b": 19.116, "c": 11.54}, "sites": [["Tl", "8c", 0.1695, 0.1969, 0.2476], ["La", "8c", 0.2277, 0.0664, 0.8935], ["Ge", "8c", 0.2158, 0.1134, 0.5564], ["Se", "8c", 0.0331, 0.685, 0.0015], ["Se", "8c", 0.0726, 0.5844, 0.4069], ["Se", "8c", 0.0932, 0.6605, 0.7031], ["Se", "8c", 0.1232, 0.0047, 0.6411]], "relaxed_in": "r²SCAN+rVV10", "starting_structure": "a measured one from the Crystallography Open Database"}, "values": {"host_band_gap_eV": 1.99, "stable_charges": [1, -1], "further_charges_may_be_stable": true, "transition_levels": [{"charges": "+1/-1", "above_valence_band_eV": 0.2, "below_conduction_band_eV": 1.79}]}, "ground_state": {"method": "r²SCAN+rVV10", "program": "our DFT code", "energy_above_hull_meV_per_atom": 0, "magnetic_order": "none"}, "notes_on_the_results": {"notes": ["Charges from +1 to −1 were calculated, in a supercell of 112 atoms whose images lie 13.6 Å apart. There, at one mean-value k-point, away from Γ, VASP relaxed ten defect structures with PBEsol, and then, with r²SCAN+rVV10, the best at each charge that the defect held. A relaxation stops, often at its first step in the second functional, once it is predicted to gain under 4 meV more in the first or 8 meV in the second, and that gain is counted. One that runs out of steps may have up to 50 meV left. The size correction (after Kumagai and Oba) uses a static permittivity taken as 14.4 to 19.1 by axis. In our DFT code's perturbation theory with r²SCAN a polar vibration is too near zero in frequency to fix the permittivity, and that vibration is taken as real and very soft.", "VASP then ran HSE06 on four of the defect's structures and on the perfect cell, with the atoms held. Those are the states that were stable in r²SCAN or might become so, and the hybrid hasn't tested any other charge. The valence-band top is the perfect cell's highest level, moved by r²SCAN's step from its k-point to the true top, and the gap of 2.0 eV is HSE06's by our DFT code. These values leave out spin–orbit coupling, which narrows the ground state's gap by 0.13 eV.", "As the Fermi level rises through the gap, the defect's charge goes from +1 to −1. (+1/−1) lies 0.20 eV above the valence-band top and 1.79 eV below the conduction-band bottom. It takes more than one electron at once (negative U), and there the charge 0 lies 0.15 eV higher by a hydrogen-like estimate.", "Counting from the valence-band top, the study from r²SCAN+rVV10's energies, in the same gap, has (+1/0) at 0.02 eV; (0/−1) at 0.21 eV. That study's energy at a charge of 0 isn't plain r²SCAN's, whose self-interaction tends to spread a carrier. The trapped hole's energy is taken from its orbital, as calculated in the same structure without that carrier.", "At a charge of −1, it has 4 Se at 2.35 to 2.41 Å, where Ge had 4 Se at 2.34 to 2.39 Å. At a charge of +1, it has 4 Se at 2.34 to 2.50 Å, where Ge had 4 Se at 2.34 to 2.39 Å, and one Se atom has moved 1.0 Å off its site, and two Se have formed a bond of 2.46 Å.", "A charge of 0 came out stable in r²SCAN, and here its energy is only an estimate, so the level that skips it may be false.", "The remaining notes are on the crystal's structure and ground state.", "The ground state's band edges weren't searched for again with spin–orbit coupling, so its gap with that may be too wide."]}, "run_times": {"this_property": ["Our DFT code, r²SCAN single point (56 atoms, 6 k-points): 1.7 min on 4 vCPUs (Intel Xeon).", "Our DFT code, r²SCAN single point (56 atoms, 30 k-points): 59 s on 16 vCPUs (Intel Xeon).", "Our DFT code, r²SCAN single point with band energies, 5 runs (56 atoms): from 33 s (6 k-points, bands at 23 k-points) to 1.8 min (6 k-points, bands at 42 k-points) on 16 vCPUs, summing to 4.8 min.", "Our DFT code, HSE06 single point with band energies (56 atoms, 4 k-points, bands at 3 k-points): 17 min on 32 vCPUs (Intel Xeon).", "Our DFT code, r²SCAN DFPT Γ-point phonons, permittivity and Born charges with their ground state (56 atoms, 12 k-points, further k-points of its own for the field's response): 16 min on 16 vCPUs (Intel Xeon).", "pydefect, finite-size charge corrections, 18 runs: 2 to 10 s each on 4 vCPUs, summing to 60 s.", "Its runs, timed or not, include those on the perfect crystal, and the semilocal search for the defect's structures."]}}